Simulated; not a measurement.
{"formula": "AlSb", "space_group": "F-43m", "property": "a dopant's or impurity's charge states, levels and formation energy", "of": {"defect": "Br on Sb's site"}, "series": ["Guests on Sb's site in AlSb (F-43m)", "Br on Sb's site in different crystals"], "results": {"r²SCAN+rVV10": {"method": {"name": "r²SCAN+rVV10 supercell at one k-point, searched from several starting structures in PBEsol, corrected for its size, and set against HSE06's band edges, with the energies of the states that are stable or nearly so from a larger supercell of 128 atoms at four k-points", "program": "VASP 6.6.1 for the supercells and the alignment of the band edges, and our DFT code for the host's permittivities, gap in HSE06 and competing phases, with our own scripts for the search, the relaxations and the size correction", "known_error": "As it's run here, against 16 measured levels of s and p elements on a site (12 in Si or Ge), this method was 0.09 eV off on average, or 7% of the gap (34% at worst), where guessing mid-gap is 31% off. That passed our mark. It gave no value for 2 more. The tests of the method as it's run here weren't blind: the calculation, and our rules for which values count, were refined after results on those cases had been seen, though nothing was fitted to them. Formation energies were checked only for 8 interstitial 3d metals in Si, and were 0.43 eV (16%) from measured ones on average, and mostly too low.", "formation_energies": "They are VASP's, all lowered by 0.04 eV, which is our DFT code's difference from it on single points at a charge of +2, each with its own elements. That is because VASP's PAW files here are lighter."}, "values": {"host_band_gap_in_HSE06_eV": 1.76, "stable_charges": [2, 0], "further_charges_may_be_stable": true, "transition_levels": [{"charges": "+2/0", "above_valence_band_eV": 0.93, "below_conduction_band_eV": 0.83}], "formation_energy_with_fermi_level_at_valence_band_top_eV": {"+2": 0.84, "+1": 1.84, "0": 2.69}, "formation_energy_with_fermi_level_in_mid_gap_eV": 2.6, "growth_for_these_energies": {"favours_the_defect": "most", "chemical_potentials_from_elements_at_0_K_eV": {"Br": -1.66, "Sb": -0.48}, "in_equilibrium_with": ["elemental Al", "solid AlBr₃ (structure by analogy)"]}, "capture_of_a_carrier": {"check_of_the_relaxation_energy": {"method": "r²SCAN+rVV10 in VASP, on its own structures, corrected for each cell's size", "in_the_first_supercell_at_one_k_point_eV": 0.52, "in_128_atoms_with_four_k_points_eV": 0.63}, "charge_before": 1, "captures": "electron", "zero_phonon_line_eV": 0.9, "relaxation_energy_eV": 0.52, "mean_phonon_energy_meV": null, "huang_rhys_factor": null, "classical_barrier_to_nonradiative_capture_eV": null, "emission_peak_if_radiative_eV": null, "emission_width_at_300_K_eV": null}}, "bader_charges": {"method": "Bader's partition of r²SCAN+rVV10's density in our DFT code, on VASP's structures and spins, in units of e. They are usually much smaller than formal charges.", "by_the_cell's_charge": {"+2": {"guest": -0.85, "atom_that_it_replaces": -1.84, "nearest_neighbours": [{"element": "Al", "count": 3, "mean_charge": 1.83, "in_the_perfect_crystal": 1.84}]}, "0": {"guest": -0.91, "atom_that_it_replaces": -1.84, "nearest_neighbours": [{"element": "Al", "count": 2, "mean_charge": 1.9, "in_the_perfect_crystal": 1.84}]}}}, "second_code": {"method": "Our DFT code repeated the stable states in r²SCAN+rVV10 as single points on VASP's structures and spins, with its own PAW files and its own energies of the elements. It then searched each for a lower electronic state, with the spin free and the atoms held. The structures, the band edges, any change in a larger supercell and any hydrogen-like estimate are taken from the first calculation, so those aren't checked.", "levels_above_valence_band": {"(+2/0)": {"VASP_eV": 0.93, "dft_eV": 0.96, "difference_as_percent_of_the_gap": 2.0}}, "formation_energy_from_the_elements_in_mid_gap": {"VASP_eV": 1.46, "dft_eV": 1.42, "difference_as_percent": -2.7}, "search_by_charge": {"+2": "It found no state more than 0.05 eV lower.", "0": "It found no state more than 0.05 eV lower."}}, "g0w0": {"method": "Our DFT code ran G₀W₀ from r²SCAN, without spin–orbit coupling, on the host's own cell, with a k-mesh of 4×4×4, and on the defect's closed shells, with the supercell's 54 sites and one k-point. A closed shell's quasiparticle gives the level with the atoms held, and our own code corrects that for the cell's size, taking its charge as a point. VASP's energy of the relaxation that follows is added where an electron leaves, and subtracted where one arrives. A level that takes several electrons at once is the mean of its steps. These levels weren't converged in the cell's size or checked against measurements, and a d or f level can depend strongly on the functional from which G₀W₀ starts.", "host's_gap_eV": 1.95, "levels": {"(+2/0)": {"r²SCAN+rVV10's_level_as_percent_of_HSE06's_gap": 53, "G₀W₀'s_level_above_its_valence_band_eV": 0.97, "as_percent_of_its_gap": 50, "steps": [{"from_charge": 2, "to_charge": 1, "G₀W₀'s_level_with_the_atoms_held_eV": 1.19, "r²SCAN+rVV10's_relaxation_energy_eV": 0.12, "change_in_a_larger_supercell_eV": 0.09}, {"from_charge": 0, "to_charge": 1, "G₀W₀'s_level_with_the_atoms_held_eV": -0.04, "r²SCAN+rVV10's_relaxation_energy_eV": 0.95, "change_in_a_larger_supercell_eV": -0.13}]}}}}, "HSE06": {"method": {"name": "HSE06 supercell at one k-point, with the atoms relaxed from where r²SCAN+rVV10 left them after a search in PBEsol, and corrected for its size, with r²SCAN+rVV10's changes of energy in a larger supercell of 128 atoms at four k-points", "program": "Our DFT code, after the semilocal runs in VASP 6.6.1, with our own scripts for the search, the relaxations and the size correction", "known_error": "As it's run here, against 18 measured levels of s and p elements on a site (13 in Si or Ge), this method was 0.08 eV off on average, or 9% of the gap (36% at worst), and mostly too high, where guessing mid-gap is 32% off. That passed our mark. The tests of the method as it's run here weren't blind: the calculation, and our rules for which values count, were refined after results on those cases had been seen, though nothing was fitted to them."}, "values": {"host_band_gap_eV": 1.76, "stable_charges": [2, 0], "further_charges_may_be_stable": true, "transition_levels": [{"charges": "+2/0", "above_valence_band_eV": 0.92, "below_conduction_band_eV": 0.84}]}}, "DD-RSH-CAM": {"method": {"name": "DD-RSH-CAM supercell at one k-point, with the atoms relaxed from where r²SCAN+rVV10 left them after a search in PBEsol, and corrected for its size, with r²SCAN+rVV10's changes of energy in a larger supercell of 128 atoms at four k-points", "program": "Our DFT code, after the semilocal runs in VASP 6.6.1, with our own scripts for the search, the relaxations and the size correction", "known_error": "As it's run here, against 16 measured levels of s and p elements on a site (13 in Si or Ge), this method was 0.10 eV off on average, or 10% of the gap (42% at worst), and mostly too high, where guessing mid-gap is 31% off. That passed our mark. It gave no value for 2 more. The tests of the method as it's run here weren't blind: the calculation, and our rules for which values count, were refined after results on those cases had been seen, though nothing was fitted to them."}, "values": {"host_band_gap_eV": 1.79, "stable_charges": [2, 0], "further_charges_may_be_stable": true, "transition_levels": [{"charges": "+2/0", "above_valence_band_eV": 0.91, "below_conduction_band_eV": 0.88}]}}}, "agreement": "The functionals r²SCAN+rVV10, HSE06 and DD-RSH-CAM agree that this defect can turn positive (a donor level), and that it is stable at a charge of +2 and 0. A level counts here however deep it is, and needn't dope the crystal. Further charges may be stable in each. The one level that can be compared is (+2/0): r²SCAN+rVV10, HSE06 and DD-RSH-CAM put it 53%, 52% and 51% of the way up their gaps, and differ by 2% of the gap. These results aren't independent: the hybrids start from r²SCAN+rVV10's structures and spins, or from each other's, and try no other charge, and r²SCAN+rVV10 takes HSE06's band edges.", "formation_energy_from_the_elements_in_mid_gap": {"about": "The guest comes from its element at 0 K, and any atom that it replaces returns to its own, so no compound limits their chemical potentials. The Fermi level is in the middle of HSE06's gap, and each method has its own lowest charge there. The elements have r²SCAN's structures and magnetic orders in each method, but for weak moments and moves worth under 0.05 eV, and any change that r²SCAN found in a larger supercell is added in each. Unless it's noted otherwise, the r²SCAN and rev-vdW-DF2 values are VASP's, shifted by our DFT code's difference from it on single points in r²SCAN. The HSE06 value comes from the same code and supercells as its levels, with no dispersion forces. The rev-vdW-DF2 value comes from single points in VASP on r²SCAN's structures and spins, at each charge within 0.5 eV of the lowest in r²SCAN. HSE06's and rev-vdW-DF2's formation energies haven't been checked against measurements. The charge in mid-gap is +2 in r²SCAN+rVV10, +2 in HSE06, 0 in rev-vdW-DF2.", "r²SCAN+rVV10": {"program": "VASP, shifted towards our DFT code", "charge": 2, "energy_eV": 1.42}, "HSE06": {"program": "our DFT code", "charge": 2, "energy_eV": 1.57, "by_charge_with_fermi_level_at_valence_band_top_eV": {"+2": -0.19, "0": 1.64}}, "rev-vdW-DF2": {"program": "VASP, shifted towards our DFT code", "charge": 0, "energy_eV": 1.08}, "agreement": {"on_the_sign": "they agree", "spread_eV": 0.49, "spread_as_percent_of_the_mean_size": 36}}, "explaining_quantities": {"about": "These are for the first supercell, and the charges that came out stable, except those whose energy is only an estimate. Each functional relaxes from the last one's structure, and stops once it's predicted to gain under 8 meV more (16 in r²SCAN, after its first step), so distances may be a few hundredths of an Å off its own minimum, or still the last one's. One k-point can split bonds that should be equal, by as much as 6% for a soft centre in a narrow gap, and so a splitting of that size doesn't show a real distortion. A guest's move off its site may be false too. Orbitals are Kohn–Sham ones at the supercell's one k-point, which misses the band edges, and count from that functional's own valence-band top with no correction for the cell's charge, so they aren't transition levels. The nearest atoms needn't all be bonded.", "host_band_edges_on_r²SCAN+rVV10's_structure_with_the_mean_potentials_aligned": {"r²SCAN+rVV10": {"valence_band_top_eV": 0.0, "conduction_band_bottom_eV": 1.42}, "HSE06": {"valence_band_top_eV": -0.26, "conduction_band_bottom_eV": 1.49}}, "host_static_permittivity_in_r²SCAN_principal_values": [11.5, 11.5, 11.5], "r²SCAN+rVV10": {"moments_and_shares": "within VASP's atomic spheres", "nearest_atoms_of_the_replaced_atom_Å": {"Al": [2.67, 2.67, 2.67, 2.67]}, "by_charge": {"+2": {"no_atom_moved_in_this_functional": true, "nearest_atoms_Å": {"Al": [2.72, 2.8, 2.81, 3.34]}, "guest_off_its_site_Å": 0.19, "largest_move_of_a_host_atom_Å": 0.48, "the_cell's_moment_μB": 0, "highest_filled_orbital": {"eV": -0.23, "percent_on_the_guest": 1}, "lowest_empty_orbital": {"eV": 1.14, "percent_on_the_guest": 14}}, "0": {"nearest_atoms_Å": {"Al": [2.53, 2.54, 3.13, 3.15]}, "guest_off_its_site_Å": 1.02, "largest_move_of_a_host_atom_Å": 0.91, "the_cell's_moment_μB": 0, "highest_filled_orbital": {"eV": -0.08, "percent_on_the_guest": 12}, "lowest_empty_orbital": {"eV": 1.54, "percent_on_the_guest": 3}}}}, "HSE06": {"moments_and_shares": "Hirshfeld's and Voronoi's, in our DFT code", "nearest_atoms_of_the_replaced_atom_Å": {"Al": [2.67, 2.67, 2.67, 2.67]}, "by_charge": {"+2": {"nearest_atoms_Å": {"Al": [2.73, 2.8, 2.82, 3.33]}, "guest_off_its_site_Å": 0.21, "largest_move_of_a_host_atom_Å": 0.46, "the_cell's_moment_μB": 0, "highest_filled_orbital": {"eV": -0.28, "percent_on_the_guest": 0}, "lowest_empty_orbital": {"eV": 1.49, "percent_on_the_guest": 10}}, "0": {"nearest_atoms_Å": {"Al": [2.53, 2.54, 3.14, 3.15]}, "guest_off_its_site_Å": 1.01, "largest_move_of_a_host_atom_Å": 0.9, "the_cell's_moment_μB": 0, "highest_filled_orbital": {"eV": -0.12, "percent_on_the_guest": 7}, "lowest_empty_orbital": {"eV": 1.87, "percent_on_the_guest": 3}}}}, "DD-RSH-CAM": {"moments_and_shares": "Hirshfeld's and Voronoi's, in our DFT code", "nearest_atoms_of_the_replaced_atom_Å": {"Al": [2.67, 2.67, 2.67, 2.67]}, "by_charge": {"+2": {"no_atom_moved_in_this_functional": true, "nearest_atoms_Å": {"Al": [2.72, 2.8, 2.81, 3.34]}, "guest_off_its_site_Å": 0.19, "largest_move_of_a_host_atom_Å": 0.48, "the_cell's_moment_μB": 0, "highest_filled_orbital": {"eV": -0.27, "percent_on_the_guest": 0}, "lowest_empty_orbital": {"eV": 1.55, "percent_on_the_guest": 9}}, "0": {"nearest_atoms_Å": {"Al": [2.53, 2.54, 3.14, 3.14]}, "guest_off_its_site_Å": 1.01, "largest_move_of_a_host_atom_Å": 0.9, "the_cell's_moment_μB": 0, "highest_filled_orbital": {"eV": -0.12, "percent_on_the_guest": 6}, "lowest_empty_orbital": {"eV": 1.9, "percent_on_the_guest": 3}}}}}, "structure": {"host": {"relaxed_in": "r²SCAN+rVV10", "relaxed_by": "our DFT code", "cell": {"a": 6.158}, "sites": [["Al", "4a", 0, 0, 0], ["Sb", "4c", 0.25, 0.25, 0.25]], "starting_structure": "a measured one from the Crystallography Open Database"}, "defect_in_r²SCAN+rVV10": {"supercell_vectors_Å": [[9.237, 0.0, -9.237], [0.0, 9.237, -9.237], [9.237, 9.237, 0.0]], "the_16_nearest_atoms_from_the_guest_by_charge_Å": {"+2": [["Al", -1.67, -1.5, -1.53], ["Al", 1.59, -1.52, 1.74], ["Al", 1.57, 1.75, -1.54], ["Al", -1.88, 1.97, 1.93], ["Sb", -0.03, -2.97, -2.98], ["Sb", 3.02, -2.97, 0.06], ["Sb", 3.02, 0.08, -2.98], ["Sb", -3.14, -2.94, 0.14], ["Sb", -3.15, 0.16, -2.97], ["Sb", -0.1, -2.95, 3.18], ["Sb", -0.11, 3.21, -2.97], ["Sb", 3.01, 0.17, 3.19], ["Sb", 3.01, 3.21, 0.14], ["Sb", -3.18, 0.09, 3.22], ["Sb", -3.19, 3.24, 0.05], ["Sb", 0.0, 3.25, 3.23]], "0": [["Al", 1.72, -0.9, 1.62], ["Al", -1.63, -0.88, -1.74], ["Al", -1.02, 2.79, 0.99], ["Al", 0.97, 2.83, -1.0], ["Sb", 0.02, -2.21, 3.11], ["Sb", -3.13, -2.21, -0.04], ["Sb", 3.21, -2.17, -0.12], ["Sb", 0.09, -2.16, -3.23], ["Sb", -2.8, 1.21, 2.77], ["Al", -1.51, -3.69, 1.48], ["Sb", 2.88, 1.22, -2.91], ["Al", 1.6, -3.68, -1.63], ["Sb", 3.07, 0.97, 2.97], ["Sb", -2.98, 0.99, -3.08], ["Al", -1.5, -0.43, 4.44], ["Al", -4.46, -0.44, 1.48]]}}}, "notes": {"on all the methods": ["Charges from +2 to 0 were calculated, in a supercell of 54 atoms whose images lie 13.1 Å apart. There, at one mean-value k-point, away from Γ, VASP relaxed 45 defect structures with PBEsol, and then, with r²SCAN+rVV10, the best at each charge that the defect held. A relaxation stops, often at its first step in the second functional, once it is predicted to gain under 4 meV more in the first or 8 meV in the second (16 after its first step), and that gain is counted. One that runs out of steps may have up to 50 meV left. The size correction (after Kumagai and Oba) uses a static permittivity of 11.5. Of the structures in PBEsol, 28 began from random distortions, at charges of +2, +1 and 0. Where PBEsol left other forms near the best there, the lowest few were relaxed in r²SCAN+rVV10 too. Last, four in PBEsol began from the best structure of a nearby charge. That stage, with its finds carried to nearby charges, lowered the first supercell's own state by 0.45 eV at 0. Since the first supercell's size can decide between close structures, two more of them, at a charge of +2, were relaxed in r²SCAN+rVV10 in a larger one too. No clearly lower state came of that.", "Only the nearest neighbours are listed, so longer bonds may be left out.", "Every value leaves out spin–orbit coupling, which in r²SCAN+rVV10 narrows the host's gap by 0.21 eV (14%).", "The host was relaxed with its symmetry kept. On a coarser k-mesh that both codes took, VASP's gap with the supercell's PAW files differs from our DFT code's in HSE06 by +0.052 eV (+3.0%), and in DD-RSH-CAM by +0.204 eV (+11.4%). The conduction-band bottom is set by our DFT code's gap, so depths below it from VASP's cells would change by as much against VASP's own.", "DD-RSH-CAM's share of exact exchange comes from the electronic permittivity in r²SCAN, and wasn't made self-consistent. Fitted to the screening in the random-phase approximation on r²SCAN's bands, its inverse range is 1.14 Å⁻¹.", "The search can still miss a lower structure. In 91 settled defects of a random sample, twelve further random starting structures at each charge that they held lowered the least energy at some Fermi level by over 0.1 eV in 11, in r²SCAN's first supercell. The median of those falls was 0.4 eV (17% of the gap), and the largest 1.9 eV. Counting unstable charges too, 27 of 424 states fell by over 0.1 eV. This record's values include no such further random structures.", "At a charge of 0, the stage with random starts replaced the search's earlier state, for a gain of under 0.5 eV. That earlier state didn't go on to any larger supercell or hybrid, where it could be the lower. ", "To scale any error here, 0.1 eV is 5.7% of this crystal's gap in HSE06. The tests and other runs of ours that the methods' notes cite mostly used earlier builds of the programs."], "on r²SCAN+rVV10": ["Aligned by the mean electrostatic potential, HSE06's valence-band top lies 0.26 eV below r²SCAN+rVV10's, and its conduction-band bottom 0.07 eV above r²SCAN+rVV10's, whose gap is 1.42 eV with the supercell's settings. Unless it is said below, a deep level stays put while those edges move, so its depth changes by that edge's shift.", "With r²SCAN+rVV10, VASP also relaxed the states that are stable or nearly so in a larger supercell, of 128 atoms whose images lie 17.4 Å apart, and corrected them likewise. That changed their energies by +0.01 eV at +2, +0.10 eV at +1 and −0.02 eV at 0. In that cell they and the perfect crystal were last relaxed with four k-points in place of one, which by itself changed their energies by up to 0.05 eV. The results include those changes, while the structures and the relaxation that follows a capture are the first cell's. Any other charge takes the change of the nearest one that was repeated. Counting from the valence-band top, the first cell alone gave (+2/+1) at 0.91 eV; (+1/0) at 0.98 eV.", "The level (+2/0) takes more than one electron at once, but there the charge +1 lies 0.07 eV higher, so near that a negative U isn't shown.", "At a charge of +2, it has 3 Al at 2.72 to 2.81 Å, where Sb had 4 Al at 2.67 Å (of which 1 Al is now 3.34 Å away). At a charge of 0, it has 2 Al at 2.53 Å, where Sb had 4 Al at 2.67 Å (of which 2 Al are now 3.14 Å away), and lies 1.0 Å off the site, and 2 Al atoms have moved 0.7 to 0.9 Å off their sites.", "At a charge of +1 the defect can capture an electron from the conduction-band bottom, which frees 0.90 eV. The atoms then move, by 13.8 amu^½ Å in mass-weighted distance, and give 0.52 eV to phonons, so the emission peaks at 0.38 eV. Any error in HSE06's gap passes into these energies. So this capture's relaxation probably includes a step from one well to another, which one pair of parabolas doesn't describe, and no phonon energy, Huang–Rhys factor, barrier or width is given. This capture is at the level (+1/0), 0.85 eV above the valence-band top and 0.90 eV below the conduction-band bottom. That isn't among the levels above, since the state at a charge of +1 misses being stable by 0.07 eV where it comes nearest. In that state, with one unpaired electron and 57% of the atoms' spin on two Al and one Br, it has 4 Al at 2.70 to 2.92 Å, where Sb had 4 Al at 2.67 Å. By these energies so much of what the capture frees goes to phonons that it would hardly give light, so its peak is only for information. In our tests of an earlier version of this method in GaN, emission peaks were 0.15 to 0.9 eV too low, or 4 to 26% of its gap.", "The search stops at a charge of 0, though the defect may have room for more electrons. So a level may be missing, and the formation energy too high where the Fermi level is high.", "Br₂ is taken as no richer than at 1000 K and 1 bar, and all else is at 0 K.", "The chemical potentials rest on energies at 0 K in r²SCAN+rVV10, by our DFT code, of the elements, the host and any competing phases, each relaxed within its symmetry and searched for lower magnetic states in small cells. Those phases were picked from lists of known and predicted crystals by earlier calculations and learned potentials' estimates, so one may have been missed. Unmeasured cells that seem to be only the host with a little of the guest weren't counted."], "on HSE06": ["Our DFT code then relaxed the perfect cell and three of the defect's structures in HSE06, on the same lattice but without dispersion forces. The perfect cell's atoms hardly moved. The valence-band top is the perfect cell's highest level, moved by HSE06's step from its k-point to the true top, and the gap of 1.8 eV is HSE06's by our DFT code.", "At each structure's end our DFT code searched for a lower electronic state, with the net spin free. The atoms were held in that search, so it can miss a state that is lower only once they have moved. For the states that count it found none more than 0.03 eV lower.", "With r²SCAN+rVV10, VASP also relaxed the states that are stable or nearly so in a larger supercell, of 128 atoms whose images lie 17.4 Å apart, and corrected them likewise. That changed their energies by +0.01 eV at +2, +0.10 eV at +1 and −0.02 eV at 0. In that cell they and the perfect crystal were last relaxed with four k-points in place of one, which by itself changed their energies by up to 0.05 eV. HSE06 wasn't run in that cell, and its energies at those charges are given the same changes. Any other charge takes the change of the nearest one that was repeated.", "As the Fermi level rises through the gap, the defect's charge goes from +2 to 0. (+2/0) lies 0.92 eV above the valence-band top and 0.84 eV below the conduction-band bottom. It takes more than one electron at once (negative U), and there the charge +1 lies 0.10 eV higher. No negative state was found to be stable in the gap.", "Counting from the valence-band top, the study from r²SCAN+rVV10's energies, in the same gap, has (+2/0) at 0.93 eV.", "At a charge of +2, it has 3 Al at 2.73 to 2.82 Å, where Sb had 4 Al at 2.67 Å (of which 1 Al is now 3.33 Å away). At a charge of 0, it has 2 Al at 2.54 Å, where Sb had 4 Al at 2.67 Å (of which 2 Al are now 3.15 Å away), and lies 1.0 Å off the site, and 2 Al atoms have moved 0.7 to 0.9 Å off their sites.", "The defect's own relaxation in HSE06 gained 0.00 eV at +2, 0.01 eV at +1 and 0.01 eV at 0.", "The following capture's numbers are only for information, and aren't settled, since one of its two states isn't counted as stable. At a charge of +1 the defect can capture an electron from the conduction-band bottom, which frees 0.94 eV. The atoms then move, by 13.8 amu^½ Å in mass-weighted distance, and give 0.53 eV to phonons, so the emission peaks at 0.41 eV. Any error in HSE06's gap passes into these energies. So this capture's relaxation probably includes a step from one well to another, which one pair of parabolas doesn't describe, and no phonon energy, Huang–Rhys factor, barrier or width is given. This capture is at the level (+1/0), 0.81 eV above the valence-band top and 0.94 eV below the conduction-band bottom. That isn't among the levels above, since the state at a charge of +1 misses being stable by 0.10 eV where it comes nearest. In that state, with one unpaired electron and 45% of the atoms' spin on two Al and one Br, it has 4 Al at 2.72 to 2.95 Å, where Sb had 4 Al at 2.67 Å.", "The search stops at a charge of 0, though the defect may have room for more electrons. So a level may be missing where the Fermi level is high."], "on DD-RSH-CAM": ["Our DFT code then relaxed the perfect cell and three of the defect's structures in DD-RSH-CAM, on the same lattice but without dispersion forces. The perfect cell's atoms hardly moved. The valence-band top is the perfect cell's highest level, moved by DD-RSH-CAM's step from its k-point to the true top, and the gap of 1.8 eV is DD-RSH-CAM's by our DFT code. DD-RSH-CAM's share of exact exchange falls from 100% at short range to 10% at long range, which is the inverse of the crystal's electronic permittivity, and is half way between at 0.4 Å.", "At each structure's end our DFT code searched for a lower electronic state, with the net spin free. The atoms were held in that search, so it can miss a state that is lower only once they have moved. For the states that count it found none more than 0.03 eV lower.", "With r²SCAN+rVV10, VASP also relaxed the states that are stable or nearly so in a larger supercell, of 128 atoms whose images lie 17.4 Å apart, and corrected them likewise. That changed their energies by +0.01 eV at +2, +0.10 eV at +1 and −0.02 eV at 0. In that cell they and the perfect crystal were last relaxed with four k-points in place of one, which by itself changed their energies by up to 0.05 eV. DD-RSH-CAM wasn't run in that cell, and its energies at those charges are given the same changes. Any other charge takes the change of the nearest one that was repeated.", "As the Fermi level rises through the gap, the defect's charge goes from +2 to 0. (+2/0) lies 0.91 eV above the valence-band top and 0.88 eV below the conduction-band bottom. It takes more than one electron at once, but there the charge +1 lies 0.10 eV higher, so near that a negative U isn't shown. No negative state was found to be stable in the gap.", "Counting from the valence-band top, the study from r²SCAN+rVV10's energies, in HSE06's gap of 1.8 eV, has (+2/0) at 0.93 eV. That puts (+2/0) 0.83 eV below HSE06's conduction-band bottom.", "At a charge of +2, it has 3 Al at 2.72 to 2.81 Å, where Sb had 4 Al at 2.67 Å (of which 1 Al is now 3.34 Å away). At a charge of 0, it has 2 Al at 2.53 Å, where Sb had 4 Al at 2.67 Å (of which 2 Al are now 3.14 Å away), and lies 1.0 Å off the site, and 2 Al atoms have moved 0.7 to 0.9 Å off their sites.", "The defect's own relaxation in DD-RSH-CAM gained 0.00 eV at +2, 0.00 eV at +1 and 0.01 eV at 0.", "The following capture's numbers are only for information, and aren't settled, since one of its two states isn't counted as stable. At a charge of +1 the defect can capture an electron from the conduction-band bottom, which frees 0.97 eV. The atoms then move, by 13.9 amu^½ Å in mass-weighted distance, and give 0.49 eV to phonons, so the emission peaks at 0.48 eV. Any error in DD-RSH-CAM's gap passes into these energies. So this capture's relaxation probably includes a step from one well to another, which one pair of parabolas doesn't describe, and no phonon energy, Huang–Rhys factor, barrier or width is given. This capture is at the level (+1/0), 0.82 eV above the valence-band top and 0.97 eV below the conduction-band bottom. That isn't among the levels above, since the state at a charge of +1 misses being stable by 0.10 eV where it comes nearest. In that state, with one unpaired electron and 44% of the atoms' spin on two Al and one Br, it has 4 Al at 2.70 to 2.92 Å, where Sb had 4 Al at 2.67 Å.", "The search stops at a charge of 0, though the defect may have room for more electrons. So a level may be missing where the Fermi level is high."]}, "run_times": ["HSE06 single point, with a search for lower states, in our DFT code, 2 runs (54 atoms): 125 to 202 s each on 8 vCPUs (AMD EPYC, Intel Xeon).", "HSE06 relaxation, with a search for lower states, in our DFT code, 5 runs (54 atoms): 87 to 712 s each on 8 vCPUs (AMD EPYC, Intel Xeon).", "HSE06 band edges of the host in our DFT code (2 atoms): 5 s on 16 vCPUs (AMD EPYC).", "DD-RSH-CAM single point, with a search for lower states, in our DFT code, 2 runs (54 atoms): 146 to 222 s each on 8 vCPUs (AMD EPYC, Intel Xeon).", "DD-RSH-CAM relaxation, with a search for lower states, in our DFT code, 5 runs (54 atoms): 109 to 393 s each on 8 vCPUs (AMD EPYC, Intel Xeon).", "DD-RSH-CAM band edges of the host in our DFT code (2 atoms): 6 s on 16 vCPUs (AMD EPYC).", "HSE06 single point of a reference in our DFT code, 2 runs (2 to 4 atoms): 9 to 18 s each on 8 vCPUs (AMD EPYC).", "r²SCAN+rVV10 single point, with a search for lower states, in our DFT code, 3 runs (54 atoms): 56 to 67 s each on 8 vCPUs (Intel Xeon).", "r²SCAN+rVV10 single point of a reference in our DFT code, 2 runs (2 to 4 atoms): 3 to 5 s each on 8 vCPUs (AMD EPYC).", "G₀W₀ of the host in our DFT code (2 atoms): 7 s on 16 vCPUs (AMD EPYC).", "G₀W₀ of a doped supercell in our DFT code, 2 runs (54 atoms): 61 to 186 s each on 16 vCPUs (AMD EPYC, Intel Xeon)."]}